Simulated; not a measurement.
{"material": "Sn on Ga₂AsP(110)", "family": "semiconductors under one contact", "design": {"semiconductor": "Ga2AsP", "face": "(110)", "contact": "Sn"}, "name": "Sn on Ga₂AsP(110)", "semiconductor": "Ga2AsP", "semiconductor_face": "(110)", "contact": "Sn", "contact_structure": "white tin", "contact_space_group": "I4_1/amd", "spin": "none, so any magnetic order is left out", "terminating_element": null, "segregated_element": null, "method": "Periodic cells of alternating semiconductor and contact, each with two interfaces and its own orientation of the contact, which takes the strain. The learned potential PET-MAD chose each cell's endings and arrangement. Our DFT code then relaxed all but the semiconductor's middle in r²SCAN (PAW, 480 eV). A barrier joins r²SCAN's Fermi level to the bulk's HSE06 band edges through the electrostatic potential in that middle, with spin–orbit coupling in the valence edge. It and the interface energy are means of the cell's two interfaces. The interface energy is against the bulk semiconductor and the strained contact, whose strain energy is the learned potential's, at the chemical potentials given, which are in the middle of any range that is left free, and against the pure element for any added atoms. That with no reservoir has each cell at the potentials that favour it least, of those that the two crystals allow with the difference between the two mixed elements held as given. A relaxation has settled once its forces are under 0.12 eV/Å and the next step promises under 0.03 eV, or once they are under 0.35 eV/Å and two steps have gained under 0.03 eV.", "check_against_measurements": {"summary": "The calculated electron barriers were compared with 84 published values, for cleanly laid metals and a few silicides on 16 semiconductors, and their difference between two semiconductors under one contact was 0.42 eV off (root mean square), or 0.38 eV without two partly finished cases. Diamond, SiC, GaN and ZnO were then set aside, as their barriers had been 0.6 to 1.2 eV off in separate checks of changing the contact, and on the other eleven it was 0.30 eV off, against 0.58 eV for predicting none, with barriers that were 0.16 eV too low on average, and nearly 0.4 eV on ZnS, ZnTe and CdTe. The difference between two contacts on one III–V crystal was worse than predicting none, and so was that between two nitrides or other such compounds on Si or Ge. On Ge, counting a later comparison, six of the seven contacts that were calculated under 0.35 eV measure 0.49 to 0.60. The ordered alloys, InAs, GaSb, AlSb, AlP, BP, BAs, BeTe, CdSe, the polar faces of CdS, compound contacts on any of these but Si and Ge, hole barriers, interface energies and the effect of changing the face are unchecked.", "properties": {"electron barrier": {"bar": "missed, with an error in a change of 0.42 eV, against a bar of 0.40 and 1.50 for predicting no change, once two partly finished cases are counted", "least_change_taken_as_resolved": "0.45 eV"}}, "failed": {"a barrier's change between two contacts on one III–V crystal": "an error in a change of 0.22 eV, against a bar of 0.40 and 0.17 for predicting no change", "a barrier's change between two nitrides or other such compounds on Si or Ge": "an error in a change of 0.36 eV, against a bar of 0.40 and 0.26 for predicting no change"}}, "notes": ["arsenic's chemical potential is against its layers as r²SCAN relaxed them, which lie much further apart than in grey arsenic", "every interface is clean and at 0 K; the search lets the outer 3 to 4 Å of each crystal mix, which for a reactive metal can take up most or all of the contact, as that may be only 11 Å thick", "the search is short and can miss the lowest arrangement, and the barriers have no image lowering or band bending", "the k-mesh is shifted to leave out the zone's centre, so states at a band's very edge aren't sampled; a negative barrier means that the Fermi level lies in the band, and its size is rough", "VASP supplied the band edges' small steps from the k-mesh to the true extrema, and the spin–orbit shift", "the two mixed elements' chemical potentials differ as the energies of formation of GaAs and GaP do, or as nearly as the contact allows", "Ga₂AsP is an ordered crystal, which stands for the alloy with equal parts"], "electron_barrier_eV": 1.08, "hole_barrier_eV": 0.72, "hse06_band_gap_eV": 1.81, "interface_energy_J_per_m2": 0.6, "interface_energy_with_no_reservoir_J_per_m2": 0.65, "values_are": "means over the cells", "cells_without_a_result": 0, "barrier_standard_error_eV": 0.07, "barrier_standard_error_is": "from the 0.14 eV by which such a contact's cells usually scatter", "chemical_potentials_against_the_elements_eV": {"Ga": -0.44, "As": -0.44, "P": -0.59, "Sn": 0.0}, "cells": [{"contact_face": "(100)", "contact_strains_percent": [0.8, -3.6], "area_angstrom2": 109.3, "formula": "As35Ga63P30Sn56", "electron_barrier_eV": 1.06, "hole_barrier_eV": 0.75, "interface_energy_J_per_m2": 0.58, "k_mesh": [4, 2, 1], "largest_force_eV_per_angstrom": 0.057, "relaxation_settled": true, "thickest_mixed_layer_angstrom": 0.0, "contact_atoms": 56, "contact_atoms_over_3.6_angstrom_from_the_semiconductors": 36, "structure_from_the_learned_potential": {"lattice_angstrom": [[-7.861, 5.561, 0.0], [-3.93, -11.122, 0.0], [0.606, 0.988, 40.562]], "species": ["Sn", "Sn", "Sn", "Sn", "Sn", "Sn", "Sn", "Sn", "Sn", "Sn", "As", "Ga", "As", "Ga", "Ga", "As", "As", "Ga", "As", "P", "P", "P", "P", "Ga", "P", "Ga", "Ga", "Ga", "Ga", "Ga", "Ga", "Ga", "Ga", "Ga", "As", "As", "As", "As", "As", "Ga", "P", "Ga", "P", "Ga", "P", "Ga", "P", "Ga", "P", "As", "Ga", "As", "Ga", "As", "Ga", "As", "Ga", "As", "Ga", "Ga", "P", "Ga", "P", "Ga", "P", "Ga", "P", "Ga", "P", "As", "Ga", "As", "Ga", "As", "Ga", "As", "Ga", "As", "Ga", "Ga", "P", "Ga", "P", "Ga", "P", "Ga", "P", "Ga", "P", "As", "Ga", "As", "Ga", "As", "Ga", "As", "Ga", "As", "Ga", "Ga", "P", "Ga", "P", "Ga", "P", "Ga", "P", "Ga", "P", "As", "As", "As", "As", "As", "Ga", "Ga", "Ga", "Ga", "Ga", "Ga", "Ga", "Ga", "Ga", "P", "Ga", "P", "P", "P", "P", "Ga", "As", "As", "As", "Ga", "Ga", "Ga", "As", "As", "Sn", "Sn", "Sn", "Sn", "Sn", "Sn", "Sn", "Sn", "Sn", "Sn", "Sn", "Sn", "Sn", "Sn", "Sn", "Sn", "Sn", "Sn", "Sn", "Sn", "Sn", "Sn", "Sn", "Sn", "Sn", "Sn", "Sn", "Sn", "Sn", "Sn", "Sn", "Sn", "Sn", "Sn", "Sn", "Sn", "Sn", "Sn", "Sn", "Sn", "Sn", "Sn", "Sn", "Sn", "Sn", "Sn"], "cartesian_positions_angstrom": [[-7.842, -5.899, -14.288], [-0.222, -0.322, -14.249], [-5.613, -4.14, -14.102], [-9.906, -3.992, -14.114], [-2.027, -4.187, -14.04], [-3.849, -6.392, -14.47], [-7.444, -0.111, -14.153], [-5.995, -9.318, -14.196], [-4.543, 0.269, -13.99], [-5.857, 2.402, -12.063], [-3.953, -1.308, -11.843], [-9.836, -2.787, -11.743], [-7.88, 4.128, -11.839], [-2.014, -2.83, -11.781], [-5.841, -2.838, -11.754], [-3.896, -6.888, -11.8], [-7.811, -1.422, -11.832], [-5.85, -8.307, -11.716], [-7.854, -6.93, -11.818], [-1.958, -4.147, -9.807], [-1.954, 1.374, -9.84], [-5.887, -4.174, -9.809], [-9.822, -4.162, -9.818], [-7.836, 5.602, -9.86], [-5.892, 1.348, -9.733], [-3.912, -5.478, -9.825], [-7.867, 0.03, -9.849], [-3.921, 0.03, -9.815], [-7.87, -5.485, -9.84], [-5.877, -8.398, -7.867], [-5.897, -2.826, -7.847], [-1.951, -2.833, -7.836], [-9.828, -2.831, -7.84], [-5.892, 2.758, -7.824], [-3.924, -6.952, -7.878], [-7.858, 4.179, -7.876], [-7.867, -1.397, -7.873], [-7.844, -6.956, -7.89], [-3.919, -1.407, -7.857], [-7.854, -5.523, -5.902], [-5.894, 1.384, -5.89], [-7.86, 0.04, -5.896], [-9.824, -4.182, -5.893], [-3.93, -5.521, -5.898], [-1.964, 1.391, -5.901], [-3.926, 0.043, -5.894], [-5.895, -4.177, -5.895], [-3.931, -11.075, -5.895], [-1.961, -4.179, -5.888], [-7.861, -6.951, -3.931], [-5.896, 2.732, -3.931], [-7.861, -1.39, -3.931], [-9.826, -2.83, -3.931], [-3.93, -6.951, -3.931], [-5.896, -8.391, -3.931], [-3.93, -1.39, -3.931], [-5.896, -2.83, -3.931], [-7.861, 4.171, -3.931], [-1.965, -2.83, -3.931], [-7.861, -5.512, -1.965], [-5.896, 1.39, -1.965], [-7.861, 0.049, -1.965], [-9.826, -4.171, -1.965], [-3.93, -5.512, -1.965], [-1.965, 1.39, -1.965], [-3.93, 0.049, -1.965], [-5.896, -4.171, -1.965], [-3.93, -11.073, -1.965], [-1.965, -4.171, -1.965], [-7.861, -6.951, 0.0], [-5.896, 2.732, 0.0], [-7.861, -1.39, 0.0], [-9.826, -2.83, 0.0], [-3.93, -6.951, 0.0], [-5.896, -8.391, 0.0], [-3.93, -1.39, 0.0], [-5.896, -2.83, 0.0], [-7.861, 4.171, 0.0], [-1.965, -2.83, 0.0], [-7.861, -5.512, 1.965], [-5.896, 1.39, 1.965], [-7.861, 0.049, 1.965], [-9.826, -4.171, 1.965], [-3.93, -5.512, 1.965], [-1.965, 1.39, 1.965], [-3.93, 0.049, 1.965], [-5.896, -4.171, 1.965], [-3.93, -11.073, 1.965], [-1.965, -4.171, 1.965], [-7.861, -6.951, 3.931], [-5.896, 2.732, 3.931], [-7.861, -1.39, 3.931], [-9.826, -2.83, 3.931], [-3.93, -6.951, 3.931], [-5.896, -8.391, 3.931], [-3.93, -1.39, 3.931], [-5.896, -2.83, 3.931], [-7.861, 4.171, 3.931], [-1.965, -2.83, 3.931], [-7.866, -5.529, 5.906], [-5.898, 1.38, 5.893], [-7.865, 0.044, 5.898], [-9.827, -4.185, 5.889], [-3.93, -5.518, 5.889], [-1.973, 1.384, 5.898], [-3.93, 0.034, 5.906], [-5.899, -4.182, 5.883], [-3.937, -11.082, 5.899], [-1.967, -4.175, 5.891], [-3.93, -6.978, 7.839], [-3.919, -1.397, 7.897], [-7.879, -6.958, 7.894], [-7.865, 4.17, 7.879], [-7.87, -1.393, 7.879], [-5.9, -2.805, 7.809], [-5.91, 2.724, 7.848], [-5.909, -8.389, 7.854], [-9.825, -2.842, 7.84], [-1.953, -2.842, 7.851], [-3.94, 0.083, 9.844], [-3.942, -5.537, 9.781], [-7.86, 5.63, 9.835], [-7.896, -5.525, 9.878], [-5.91, -4.213, 9.713], [-7.846, 0.01, 9.875], [-5.91, 1.38, 9.816], [-1.963, 1.398, 9.83], [-1.968, -4.217, 9.801], [-9.849, -4.143, 9.829], [-1.95, -2.768, 11.655], [-3.874, -1.291, 11.86], [-7.842, 4.178, 11.792], [-7.874, -6.98, 11.863], [-5.872, -8.346, 11.753], [-9.939, -2.832, 11.817], [-5.919, 2.703, 11.775], [-7.904, -1.478, 11.878], [-3.995, -6.811, 11.836], [-5.791, -3.087, 11.991], [-4.736, -5.145, 13.891], [-2.092, -3.856, 14.116], [-7.632, -5.739, 14.26], [-10.127, -4.163, 14.127], [-8.099, 4.605, 14.445], [-5.843, 1.489, 14.143], [-5.531, -9.447, 14.216], [-3.689, -0.374, 14.433], [-8.013, -0.35, 14.295], [-9.209, -2.257, 16.169], [-6.468, 2.803, 16.665], [-6.938, -3.798, 17.305], [-4.139, 1.06, 17.94], [-3.602, -6.226, 17.32], [-1.582, -0.676, 17.829], [-5.395, -8.638, 17.028], [-2.121, -3.554, 17.028], [-10.592, -5.089, 17.272], [-7.175, -0.047, 17.649], [-7.802, -6.793, 17.04], [-4.615, -1.877, 16.929], [-10.149, -4.957, 20.186], [-6.531, -0.422, 20.621], [-7.619, -6.78, 20.044], [-4.106, -2.231, 20.019], [-5.048, -8.733, 20.353], [-9.126, 1.311, 19.874], [-1.566, -0.626, 20.817], [-10.451, -1.383, 20.047], [-6.852, 3.201, 20.424], [-7.916, -2.985, 19.933], [-4.181, 1.428, 20.89], [-5.161, -5.038, 20.121], [-6.283, 2.857, 23.273], [-6.895, -3.882, 22.52], [-3.042, 0.351, 23.649], [-3.549, -6.032, 22.788], [-0.725, -1.339, 24.453], [-9.148, -2.129, 23.718], [-2.516, -3.209, 22.572], [-10.45, -4.772, 23.09], [-7.076, -0.073, 23.572], [-7.895, -6.366, 23.79], [-4.944, -2.031, 23.832], [-5.551, -8.089, 23.439]]}, "structure_relaxed_in_r2scan": {"lattice_angstrom": [[-7.861, 5.561, 0.0], [-3.93, -11.122, 0.0], [0.632, 0.996, 40.529]], "species": ["Sn", "Sn", "Sn", "Sn", "Sn", "Sn", "Sn", "Sn", "Sn", "Sn", "As", "Ga", "As", "Ga", "Ga", "As", "As", "Ga", "As", "P", "P", "P", "P", "Ga", "P", "Ga", "Ga", "Ga", "Ga", "Ga", "Ga", "Ga", "Ga", "Ga", "As", "As", "As", "As", "As", "Ga", "P", "Ga", "P", "Ga", "P", "Ga", "P", "Ga", "P", "As", "Ga", "As", "Ga", "As", "Ga", "As", "Ga", "As", "Ga", "Ga", "P", "Ga", "P", "Ga", "P", "Ga", "P", "Ga", "P", "As", "Ga", "As", "Ga", "As", "Ga", "As", "Ga", "As", "Ga", "Ga", "P", "Ga", "P", "Ga", "P", "Ga", "P", "Ga", "P", "As", "Ga", "As", "Ga", "As", "Ga", "As", "Ga", "As", "Ga", "Ga", "P", "Ga", "P", "Ga", "P", "Ga", "P", "Ga", "P", "As", "As", "As", "As", "As", "Ga", "Ga", "Ga", "Ga", "Ga", "Ga", "Ga", "Ga", "Ga", "P", "Ga", "P", "P", "P", "P", "Ga", "As", "As", "As", "Ga", "Ga", "Ga", "As", "As", "Sn", "Sn", "Sn", "Sn", "Sn", "Sn", "Sn", "Sn", "Sn", "Sn", "Sn", "Sn", "Sn", "Sn", "Sn", "Sn", "Sn", "Sn", "Sn", "Sn", "Sn", "Sn", "Sn", "Sn", "Sn", "Sn", "Sn", "Sn", "Sn", "Sn", "Sn", "Sn", "Sn", "Sn", "Sn", "Sn", "Sn", "Sn", "Sn", "Sn", "Sn", "Sn", "Sn", "Sn", "Sn", "Sn"], "cartesian_positions_angstrom": [[-7.847, -5.969, -14.321], [-0.25, -0.311, -14.211], [-5.656, -4.179, -14.102], [-9.894, -4.02, -14.119], [-2.0, -4.194, -14.016], [-3.821, -6.374, -14.494], [-7.369, -0.019, -14.096], [-5.999, -9.261, -14.206], [-4.438, 0.196, -14.009], [-5.89, 2.412, -12.067], [-3.95, -1.33, -11.835], [-9.841, -2.796, -11.771], [-7.898, 4.151, -11.804], [-2.003, -2.839, -11.755], [-5.862, -2.851, -11.777], [-3.898, -6.877, -11.81], [-7.82, -1.405, -11.828], [-5.842, -8.306, -11.707], [-7.858, -6.938, -11.825], [-1.961, -4.156, -9.784], [-1.96, 1.38, -9.823], [-5.896, -4.172, -9.813], [-9.822, -4.144, -9.815], [-7.837, 5.63, -9.84], [-5.9, 1.348, -9.732], [-3.921, -5.474, -9.827], [-7.868, 0.031, -9.84], [-3.928, 0.04, -9.82], [-7.883, -5.48, -9.846], [-5.887, -8.393, -7.861], [-5.9, -2.829, -7.855], [-1.952, -2.829, -7.831], [-9.832, -2.827, -7.841], [-5.894, 2.759, -7.83], [-3.931, -6.949, -7.877], [-7.859, 4.184, -7.871], [-7.869, -1.397, -7.863], [-7.851, -6.948, -7.888], [-3.923, -1.406, -7.861], [-7.856, -5.518, -5.905], [-5.894, 1.39, -5.887], [-7.859, 0.046, -5.899], [-9.824, -4.176, -5.888], [-3.932, -5.517, -5.902], [-1.967, 1.391, -5.894], [-3.93, 0.045, -5.901], [-5.895, -4.172, -5.892], [-3.931, -11.071, -5.896], [-1.962, -4.177, -5.881], [-7.861, -6.951, -3.931], [-5.896, 2.732, -3.931], [-7.861, -1.39, -3.931], [-9.826, -2.83, -3.931], [-3.93, -6.951, -3.931], [-5.896, -8.391, -3.931], [-3.93, -1.39, -3.931], [-5.896, -2.83, -3.931], [-7.861, 4.171, -3.931], [-1.965, -2.83, -3.931], [-7.861, -5.512, -1.965], [-5.896, 1.39, -1.965], [-7.861, 0.049, -1.965], [-9.826, -4.171, -1.965], [-3.93, -5.512, -1.965], [-1.965, 1.39, -1.965], [-3.93, 0.049, -1.965], [-5.896, -4.171, -1.965], [-3.93, -11.073, -1.965], [-1.965, -4.171, -1.965], [-7.861, -6.951, 0.0], [-5.896, 2.732, 0.0], [-7.861, -1.39, 0.0], [-9.826, -2.83, 0.0], [-3.93, -6.951, 0.0], [-5.896, -8.391, 0.0], [-3.93, -1.39, 0.0], [-5.896, -2.83, 0.0], [-7.861, 4.171, 0.0], [-1.965, -2.83, 0.0], [-7.861, -5.512, 1.965], [-5.896, 1.39, 1.965], [-7.861, 0.049, 1.965], [-9.826, -4.171, 1.965], [-3.93, -5.512, 1.965], [-1.965, 1.39, 1.965], [-3.93, 0.049, 1.965], [-5.896, -4.171, 1.965], [-3.93, -11.073, 1.965], [-1.965, -4.171, 1.965], [-7.861, -6.951, 3.931], [-5.896, 2.732, 3.931], [-7.861, -1.39, 3.931], [-9.826, -2.83, 3.931], [-3.93, -6.951, 3.931], [-5.896, -8.391, 3.931], [-3.93, -1.39, 3.931], [-5.896, -2.83, 3.931], [-7.861, 4.171, 3.931], [-1.965, -2.83, 3.931], [-7.868, -5.521, 5.908], [-5.898, 1.391, 5.898], [-7.863, 0.052, 5.898], [-9.828, -4.176, 5.889], [-3.932, -5.51, 5.89], [-1.973, 1.393, 5.895], [-3.932, 0.046, 5.901], [-5.9, -4.174, 5.883], [-3.937, -11.074, 5.9], [-1.968, -4.171, 5.885], [-3.934, -6.969, 7.836], [-3.922, -1.387, 7.88], [-7.884, -6.943, 7.896], [-7.87, 4.184, 7.877], [-7.871, -1.384, 7.873], [-5.901, -2.797, 7.812], [-5.916, 2.736, 7.86], [-5.912, -8.378, 7.853], [-9.827, -2.834, 7.847], [-1.955, -2.832, 7.843], [-3.946, 0.103, 9.82], [-3.946, -5.525, 9.78], [-7.872, 5.647, 9.837], [-7.902, -5.502, 9.883], [-5.909, -4.201, 9.711], [-7.851, 0.027, 9.866], [-5.915, 1.395, 9.825], [-1.971, 1.416, 9.819], [-1.973, -4.209, 9.779], [-9.859, -4.132, 9.831], [-1.955, -2.786, 11.65], [-3.864, -1.268, 11.83], [-7.853, 4.185, 11.782], [-7.889, -6.971, 11.854], [-5.879, -8.339, 11.756], [-9.954, -2.838, 11.838], [-5.931, 2.694, 11.815], [-7.92, -1.468, 11.862], [-3.992, -6.791, 11.843], [-5.788, -3.049, 11.984], [-4.746, -5.13, 13.89], [-2.085, -3.847, 14.113], [-7.658, -5.72, 14.241], [-10.168, -4.16, 14.174], [-8.178, 4.557, 14.443], [-5.833, 1.517, 14.211], [-5.541, -9.448, 14.194], [-3.682, -0.422, 14.42], [-8.001, -0.353, 14.27], [-9.136, -2.232, 16.143], [-6.561, 2.729, 16.768], [-6.912, -3.826, 17.358], [-4.293, 1.108, 18.124], [-3.535, -6.281, 17.396], [-1.688, -0.586, 17.806], [-5.422, -8.613, 16.979], [-2.138, -3.489, 17.006], [-10.54, -5.295, 17.198], [-7.17, -0.106, 17.883], [-7.78, -6.83, 16.991], [-4.636, -1.833, 16.989], [-10.088, -5.039, 20.134], [-6.228, -0.537, 20.71], [-7.617, -6.838, 19.965], [-4.009, -2.431, 19.98], [-4.922, -8.816, 20.37], [-9.195, 1.327, 19.764], [-1.582, -0.599, 20.764], [-10.441, -1.368, 20.095], [-6.967, 3.196, 20.267], [-7.955, -2.879, 19.919], [-4.101, 1.566, 21.123], [-5.187, -5.131, 20.234], [-6.274, 2.863, 23.105], [-6.855, -3.891, 22.448], [-2.969, 0.248, 23.702], [-3.569, -5.987, 22.779], [-0.636, -1.334, 24.472], [-9.15, -2.08, 23.712], [-2.462, -3.161, 22.49], [-10.463, -4.714, 22.992], [-7.079, -0.032, 23.586], [-7.868, -6.4, 23.726], [-4.953, -2.015, 23.826], [-5.473, -8.179, 23.389]]}}, {"contact_face": "(100)", "contact_strains_percent": [1.8, -4.6], "area_angstrom2": 109.3, "formula": "As37Ga65P30Sn58", "electron_barrier_eV": 1.12, "hole_barrier_eV": 0.68, "interface_energy_J_per_m2": 0.52, "k_mesh": [4, 2, 1], "largest_force_eV_per_angstrom": 0.058, "relaxation_settled": true, "thickest_mixed_layer_angstrom": 0.0, "contact_atoms": 58, "contact_atoms_over_3.6_angstrom_from_the_semiconductors": 38, "structure_from_the_learned_potential": {"lattice_angstrom": [[3.93, 5.561, 0.0], [-11.791, 11.122, 0.0], [-1.459, -0.533, 41.578]], "species": ["Sn", "Sn", "Sn", "Sn", "Sn", "Sn", "Sn", "Sn", "Sn", "Sn", "Sn", "Sn", "Sn", "Sn", "Sn", "Sn", "Sn", "Sn", "Sn", "Sn", "Sn", "Sn", "As", "As", "Ga", "Ga", "As", "Ga", "As", "Ga", "Ga", "As", "As", "P", "P", "P", "P", "P", "Ga", "Ga", "Ga", "Ga", "Ga", "Ga", "Ga", "Ga", "Ga", "Ga", "As", "As", "As", "As", "As", "Ga", "P", "Ga", "P", "Ga", "P", "Ga", "P", "Ga", "P", "As", "Ga", "As", "Ga", "As", "Ga", "As", "Ga", "As", "Ga", "Ga", "P", "Ga", "P", "Ga", "P", "Ga", "P", "Ga", "P", "As", "Ga", "As", "Ga", "As", "Ga", "As", "Ga", "As", "Ga", "Ga", "P", "Ga", "P", "Ga", "P", "Ga", "P", "Ga", "P", "As", "Ga", "As", "Ga", "As", "Ga", "As", "Ga", "As", "Ga", "Ga", "P", "Ga", "P", "Ga", "P", "Ga", "P", "Ga", "P", "As", "As", "As", "As", "As", "Ga", "Ga", "Ga", "Ga", "Ga", "Ga", "Ga", "Ga", "Ga", "Ga", "P", "P", "P", "P", "P", "Ga", "As", "As", "As", "Ga", "Ga", "As", "Ga", "Ga", "As", "As", "Sn", "Sn", "Sn", "Sn", "Sn", "Sn", "Sn", "Sn", "Sn", "Sn", "Sn", "Sn", "Sn", "Sn", "Sn", "Sn", "Sn", "Sn", "Sn", "Sn", "Sn", "Sn", "Sn", "Sn", "Sn", "Sn", "Sn", "Sn", "Sn", "Sn", "Sn", "Sn", "Sn", "Sn", "Sn", "Sn"], "cartesian_positions_angstrom": [[-1.083, 5.701, -17.609], [-9.192, 8.819, -17.835], [-10.577, 11.626, -18.026], [-4.015, 11.461, -17.584], [-7.84, 12.7, -18.31], [2.509, 4.654, -17.751], [-3.877, 4.498, -17.351], [-6.697, 10.157, -16.981], [-2.528, 8.51, -17.122], [-5.392, 7.475, -17.092], [1.557, 7.42, -17.065], [0.363, 3.073, -16.341], [-7.285, 14.023, -15.632], [-7.648, 10.856, -14.263], [-3.646, 10.827, -14.375], [-3.637, 4.757, -14.314], [-2.28, 7.504, -14.246], [-5.342, 7.176, -14.166], [1.524, 7.007, -14.149], [-0.547, 5.014, -14.254], [-9.817, 12.749, -14.228], [-7.984, 16.396, -14.169], [-5.701, 12.623, -13.885], [-7.808, 9.695, -11.853], [-5.767, 8.362, -11.774], [-9.838, 13.845, -11.797], [-0.091, 4.067, -11.795], [-5.861, 13.826, -11.752], [-3.883, 9.898, -11.794], [-1.994, 8.386, -11.706], [-2.037, 2.61, -11.692], [-3.898, 4.148, -11.723], [-7.845, 15.259, -11.773], [-5.855, 7.012, -9.819], [-1.964, 6.963, -9.818], [-9.82, 12.499, -9.842], [1.943, 6.841, -9.772], [-5.888, 12.525, -9.787], [-7.84, 11.176, -9.878], [-0.052, 5.556, -9.846], [-3.923, 5.648, -9.81], [-7.838, 16.708, -9.82], [-3.893, 11.253, -9.806], [-1.982, 2.696, -7.847], [-9.82, 13.84, -7.866], [-1.957, 8.304, -7.847], [-5.869, 8.336, -7.85], [-5.888, 13.865, -7.83], [-7.855, 9.742, -7.892], [-3.921, 4.168, -7.869], [-0.018, 4.126, -7.875], [-3.902, 9.765, -7.868], [-7.857, 15.281, -7.854], [-7.858, 11.166, -5.903], [-5.889, 12.507, -5.886], [-3.927, 5.606, -5.896], [-1.963, 6.947, -5.898], [-3.915, 11.179, -5.888], [-5.884, 6.964, -5.902], [-0.002, 0.044, -5.892], [-9.826, 12.507, -5.899], [-0.009, 5.587, -5.906], [1.954, 6.931, -5.886], [-7.861, 9.732, -3.931], [-5.896, 13.854, -3.931], [-3.93, 4.171, -3.931], [-1.965, 8.293, -3.931], [-3.93, 9.732, -3.931], [-5.896, 8.293, -3.931], [-7.861, 15.294, -3.931], [-9.826, 13.854, -3.931], [0.0, 4.171, -3.931], [-1.965, 2.732, -3.931], [-7.861, 11.171, -1.965], [-5.896, 12.512, -1.965], [-3.93, 5.61, -1.965], [-1.965, 6.951, -1.965], [-3.93, 11.171, -1.965], [-5.896, 6.951, -1.965], [0.0, 0.049, -1.965], [-9.826, 12.512, -1.965], [0.0, 5.61, -1.965], [1.965, 6.951, -1.965], [-7.861, 9.732, 0.0], [-5.896, 13.854, 0.0], [-3.93, 4.171, 0.0], [-1.965, 8.293, 0.0], [-3.93, 9.732, 0.0], [-5.896, 8.293, 0.0], [-7.861, 15.294, 0.0], [-9.826, 13.854, 0.0], [0.0, 4.171, 0.0], [-1.965, 2.732, 0.0], [-7.861, 11.171, 1.965], [-5.896, 12.512, 1.965], [-3.93, 5.61, 1.965], [-1.965, 6.951, 1.965], [-3.93, 11.171, 1.965], [-5.896, 6.951, 1.965], [0.0, 0.049, 1.965], [-9.826, 12.512, 1.965], [0.0, 5.61, 1.965], [1.965, 6.951, 1.965], [-7.861, 9.732, 3.931], [-5.896, 13.854, 3.931], [-3.93, 4.171, 3.931], [-1.965, 8.293, 3.931], [-3.93, 9.732, 3.931], [-5.896, 8.293, 3.931], [-7.861, 15.294, 3.931], [-9.826, 13.854, 3.931], [0.0, 4.171, 3.931], [-1.965, 2.732, 3.931], [-7.875, 11.152, 5.908], [-5.913, 12.5, 5.894], [-3.934, 5.606, 5.888], [-1.966, 6.94, 5.878], [-3.947, 11.164, 5.891], [-5.908, 6.937, 5.885], [0.002, 0.034, 5.911], [-9.828, 12.509, 5.904], [0.008, 5.605, 5.896], [1.972, 6.947, 5.894], [-3.954, 9.71, 7.851], [-3.932, 4.164, 7.855], [-7.861, 15.296, 7.909], [0.015, 4.178, 7.877], [-7.883, 9.707, 7.89], [-1.951, 2.748, 7.839], [-1.974, 8.301, 7.813], [-9.818, 13.851, 7.866], [-5.917, 13.833, 7.857], [-5.919, 8.277, 7.838], [-7.863, 16.755, 9.879], [-3.963, 11.135, 9.819], [-3.931, 5.614, 9.808], [0.009, 5.664, 9.814], [-7.886, 11.121, 9.878], [-1.976, 6.953, 9.76], [-5.927, 6.901, 9.784], [-5.928, 12.457, 9.81], [1.979, 6.981, 9.809], [-9.815, 12.502, 9.84], [-5.96, 13.83, 11.717], [-7.846, 15.342, 11.878], [-3.954, 9.643, 11.758], [-3.928, 4.15, 11.759], [-1.944, 8.254, 11.715], [-9.82, 13.928, 11.721], [0.019, 4.252, 11.789], [-5.938, 8.221, 11.73], [-1.91, 2.771, 11.748], [-7.904, 9.658, 11.854], [-5.948, 6.981, 13.881], [-4.052, 10.902, 14.079], [-1.77, 6.997, 14.043], [-3.957, 5.261, 14.164], [-6.272, 12.652, 14.144], [2.353, 7.124, 14.146], [0.341, 4.974, 14.395], [-7.569, 15.838, 14.572], [-10.212, 13.015, 14.265], [-8.269, 10.559, 14.382], [0.088, 8.482, 15.929], [-6.336, 8.815, 15.932], [-3.206, 8.844, 15.899], [-0.808, 3.166, 16.668], [-6.006, 13.44, 16.94], [-1.83, 10.074, 18.35], [-2.734, 4.839, 18.42], [-3.978, 7.754, 18.599], [-3.152, 12.696, 18.212], [-0.719, 7.066, 18.483], [1.28, 4.78, 18.101], [-9.147, 10.645, 17.742], [-0.122, 0.654, 18.113], [-5.633, 10.812, 18.433], [-8.96, 13.535, 16.932], [-2.018, 10.65, 21.392], [-7.25, 7.915, 21.039], [-8.545, 10.589, 20.622], [-9.788, 13.486, 20.115], [0.623, 5.005, 21.068], [-0.634, 7.782, 21.417], [-2.12, 3.905, 21.166], [-3.446, 6.763, 21.544], [-4.751, 9.484, 21.444], [-6.046, 12.25, 21.103], [-7.342, 14.992, 20.966], [3.114, 6.805, 20.931]]}, "structure_relaxed_in_r2scan": {"lattice_angstrom": [[3.93, 5.561, 0.0], [-11.791, 11.122, 0.0], [-1.2, -0.414, 42.392]], "species": ["Sn", "Sn", "Sn", "Sn", "Sn", "Sn", "Sn", "Sn", "Sn", "Sn", "Sn", "Sn", "Sn", "Sn", "Sn", "Sn", "Sn", "Sn", "Sn", "Sn", "Sn", "Sn", "As", "As", "Ga", "Ga", "As", "Ga", "As", "Ga", "Ga", "As", "As", "P", "P", "P", "P", "P", "Ga", "Ga", "Ga", "Ga", "Ga", "Ga", "Ga", "Ga", "Ga", "Ga", "As", "As", "As", "As", "As", "Ga", "P", "Ga", "P", "Ga", "P", "Ga", "P", "Ga", "P", "As", "Ga", "As", "Ga", "As", "Ga", "As", "Ga", "As", "Ga", "Ga", "P", "Ga", "P", "Ga", "P", "Ga", "P", "Ga", "P", "As", "Ga", "As", "Ga", "As", "Ga", "As", "Ga", "As", "Ga", "Ga", "P", "Ga", "P", "Ga", "P", "Ga", "P", "Ga", "P", "As", "Ga", "As", "Ga", "As", "Ga", "As", "Ga", "As", "Ga", "Ga", "P", "Ga", "P", "Ga", "P", "Ga", "P", "Ga", "P", "As", "As", "As", "As", "As", "Ga", "Ga", "Ga", "Ga", "Ga", "Ga", "Ga", "Ga", "Ga", "Ga", "P", "P", "P", "P", "P", "Ga", "As", "As", "As", "Ga", "Ga", "As", "Ga", "Ga", "As", "As", "Sn", "Sn", "Sn", "Sn", "Sn", "Sn", "Sn", "Sn", "Sn", "Sn", "Sn", "Sn", "Sn", "Sn", "Sn", "Sn", "Sn", "Sn", "Sn", "Sn", "Sn", "Sn", "Sn", "Sn", "Sn", "Sn", "Sn", "Sn", "Sn", "Sn", "Sn", "Sn", "Sn", "Sn", "Sn", "Sn"], "cartesian_positions_angstrom": [[-1.437, 5.018, -18.002], [-9.046, 8.588, -18.021], [-10.83, 11.5, -18.157], [-4.056, 11.38, -17.488], [-8.136, 12.85, -18.177], [2.3, 4.551, -17.749], [-4.406, 4.689, -17.628], [-6.831, 10.24, -17.035], [-2.337, 7.838, -17.28], [-5.416, 7.567, -16.954], [1.621, 7.482, -17.195], [0.336, 3.081, -16.125], [-7.042, 14.118, -15.713], [-7.609, 10.898, -14.27], [-3.589, 10.708, -14.383], [-3.69, 4.65, -14.378], [-2.338, 7.528, -14.259], [-5.35, 7.14, -14.112], [1.574, 7.102, -14.235], [-0.552, 5.117, -14.194], [-9.809, 12.715, -14.192], [-7.986, 16.365, -14.139], [-5.605, 12.609, -13.928], [-7.804, 9.715, -11.847], [-5.78, 8.354, -11.753], [-9.84, 13.836, -11.786], [-0.061, 4.109, -11.771], [-5.839, 13.819, -11.782], [-3.888, 9.88, -11.764], [-1.984, 8.376, -11.686], [-2.006, 2.638, -11.717], [-3.896, 4.163, -11.737], [-7.84, 15.232, -11.754], [-5.849, 7.009, -9.797], [-1.959, 6.961, -9.795], [-9.815, 12.504, -9.823], [1.967, 6.869, -9.785], [-5.874, 12.535, -9.799], [-7.834, 11.188, -9.878], [-0.028, 5.59, -9.833], [-3.918, 5.646, -9.809], [-7.83, 16.715, -9.821], [-3.887, 11.258, -9.793], [-1.966, 2.704, -7.855], [-9.817, 13.84, -7.858], [-1.954, 8.305, -7.84], [-5.867, 8.333, -7.84], [-5.884, 13.87, -7.842], [-7.847, 9.751, -7.891], [-3.913, 4.17, -7.868], [-0.003, 4.144, -7.872], [-3.9, 9.766, -7.86], [-7.854, 15.286, -7.854], [-7.855, 11.17, -5.906], [-5.885, 12.516, -5.891], [-3.923, 5.606, -5.898], [-1.958, 6.95, -5.889], [-3.915, 11.181, -5.888], [-5.881, 6.964, -5.893], [0.001, 0.045, -5.894], [-9.822, 12.51, -5.89], [-0.002, 5.593, -5.905], [1.962, 6.941, -5.886], [-7.861, 9.732, -3.931], [-5.896, 13.854, -3.931], [-3.93, 4.171, -3.931], [-1.965, 8.293, -3.931], [-3.93, 9.732, -3.931], [-5.896, 8.293, -3.931], [-7.861, 15.294, -3.931], [-9.826, 13.854, -3.931], [0.0, 4.171, -3.931], [-1.965, 2.732, -3.931], [-7.861, 11.171, -1.965], [-5.896, 12.512, -1.965], [-3.93, 5.61, -1.965], [-1.965, 6.951, -1.965], [-3.93, 11.171, -1.965], [-5.896, 6.951, -1.965], [0.0, 0.049, -1.965], [-9.826, 12.512, -1.965], [0.0, 5.61, -1.965], [1.965, 6.951, -1.965], [-7.861, 9.732, 0.0], [-5.896, 13.854, 0.0], [-3.93, 4.171, 0.0], [-1.965, 8.293, 0.0], [-3.93, 9.732, 0.0], [-5.896, 8.293, 0.0], [-7.861, 15.294, 0.0], [-9.826, 13.854, 0.0], [0.0, 4.171, 0.0], [-1.965, 2.732, 0.0], [-7.861, 11.171, 1.965], [-5.896, 12.512, 1.965], [-3.93, 5.61, 1.965], [-1.965, 6.951, 1.965], [-3.93, 11.171, 1.965], [-5.896, 6.951, 1.965], [0.0, 0.049, 1.965], [-9.826, 12.512, 1.965], [0.0, 5.61, 1.965], [1.965, 6.951, 1.965], [-7.861, 9.732, 3.931], [-5.896, 13.854, 3.931], [-3.93, 4.171, 3.931], [-1.965, 8.293, 3.931], [-3.93, 9.732, 3.931], [-5.896, 8.293, 3.931], [-7.861, 15.294, 3.931], [-9.826, 13.854, 3.931], [0.0, 4.171, 3.931], [-1.965, 2.732, 3.931], [-7.854, 11.165, 5.895], [-5.891, 12.511, 5.883], [-3.912, 5.616, 5.89], [-1.944, 6.956, 5.883], [-3.927, 11.171, 5.89], [-5.886, 6.946, 5.883], [0.018, 0.054, 5.894], [-9.809, 12.52, 5.884], [0.029, 5.622, 5.89], [1.992, 6.972, 5.899], [-3.915, 9.724, 7.845], [-3.893, 4.192, 7.858], [-7.824, 15.322, 7.876], [0.056, 4.221, 7.874], [-7.845, 9.72, 7.86], [-1.911, 2.784, 7.848], [-1.934, 8.32, 7.823], [-9.785, 13.885, 7.824], [-5.881, 13.85, 7.84], [-5.881, 8.286, 7.836], [-7.822, 16.817, 9.814], [-3.904, 11.148, 9.814], [-3.867, 5.644, 9.815], [0.074, 5.725, 9.804], [-7.839, 11.165, 9.819], [-1.918, 6.994, 9.773], [-5.869, 6.916, 9.777], [-5.869, 12.469, 9.771], [2.035, 7.054, 9.828], [-9.769, 12.538, 9.765], [-5.908, 13.849, 11.67], [-7.796, 15.373, 11.76], [-3.884, 9.654, 11.748], [-3.86, 4.204, 11.777], [-1.858, 8.273, 11.756], [-9.776, 13.974, 11.625], [0.1, 4.344, 11.777], [-5.875, 8.237, 11.721], [-1.825, 2.85, 11.804], [-7.842, 9.673, 11.752], [-5.912, 7.042, 13.892], [-3.982, 10.909, 14.066], [-1.644, 6.993, 14.099], [-3.921, 5.299, 14.221], [-6.211, 12.674, 14.096], [2.47, 7.209, 14.244], [0.454, 4.899, 14.456], [-7.517, 15.823, 14.426], [-10.167, 13.037, 14.108], [-8.238, 10.557, 14.245], [-0.285, 8.636, 16.175], [-6.448, 8.839, 15.989], [-3.346, 8.8, 15.953], [-1.167, 2.926, 16.916], [-6.25, 13.417, 16.886], [-1.893, 9.864, 18.629], [-2.72, 4.758, 18.704], [-3.998, 7.546, 18.802], [-3.01, 12.65, 18.291], [-0.44, 6.673, 18.601], [1.26, 3.946, 18.368], [-9.833, 10.564, 17.893], [-0.699, 0.509, 18.544], [-5.51, 10.94, 18.216], [-9.114, 13.128, 16.775], [-2.106, 10.41, 21.814], [-7.334, 7.824, 21.15], [-8.842, 10.514, 20.6], [-9.89, 13.445, 20.794], [0.585, 4.742, 21.907], [-0.709, 7.481, 21.474], [-2.273, 3.83, 21.524], [-3.777, 6.949, 21.883], [-5.026, 9.675, 22.279], [-6.206, 11.93, 20.874], [-7.277, 14.676, 21.756], [3.007, 6.657, 21.494]]}}, {"contact_face": "(100)", "contact_strains_percent": [-1.3, -5.5], "area_angstrom2": 87.4, "formula": "As28Ga52P24Sn46", "electron_barrier_eV": 1.09, "hole_barrier_eV": 0.72, "interface_energy_J_per_m2": 0.62, "k_mesh": [6, 2, 1], "largest_force_eV_per_angstrom": 0.109, "relaxation_settled": true, "thickest_mixed_layer_angstrom": 0.0, "contact_atoms": 46, "contact_atoms_over_3.6_angstrom_from_the_semiconductors": 30, "structure_from_the_learned_potential": {"lattice_angstrom": [[0.0, 5.561, 0.0], [-15.722, 0.0, 0.0], [-0.095, -2.767, 40.7]], "species": ["Sn", "Sn", "Sn", "Sn", "Sn", "Sn", "Sn", "Sn", "Ga", "As", "As", "Ga", "Ga", "As", "As", "Ga", "P", "P", "Ga", "P", "Ga", "P", "Ga", "Ga", "Ga", "Ga", "Ga", "Ga", "As", "As", "As", "As", "Ga", "P", "Ga", "P", "Ga", "P", "Ga", "P", "As", "Ga", "As", "Ga", "As", "Ga", "As", "Ga", "Ga", "P", "Ga", "P", "Ga", "P", "Ga", "P", "As", "Ga", "As", "Ga", "As", "Ga", "As", "Ga", "Ga", "P", "Ga", "P", "Ga", "P", "Ga", "P", "As", "Ga", "As", "Ga", "As", "Ga", "As", "Ga", "Ga", "P", "Ga", "P", "Ga", "P", "Ga", "P", "As", "As", "As", "As", "Ga", "Ga", "Ga", "Ga", "Ga", "Ga", "P", "Ga", "P", "Ga", "P", "P", "As", "Ga", "As", "Ga", "As", "Ga", "As", "Ga", "Sn", "Sn", "Sn", "Sn", "Sn", "Sn", "Sn", "Sn", "Sn", "Sn", "Sn", "Sn", "Sn", "Sn", "Sn", "Sn", "Sn", "Sn", "Sn", "Sn", "Sn", "Sn", "Sn", "Sn", "Sn", "Sn", "Sn", "Sn", "Sn", "Sn", "Sn", "Sn", "Sn", "Sn", "Sn", "Sn", "Sn", "Sn"], "cartesian_positions_angstrom": [[-5.653, 1.403, -14.284], [-3.419, 5.18, -14.309], [-8.025, 5.38, -14.374], [-1.386, 1.74, -14.122], [-10.328, 1.496, -14.177], [-15.537, 4.771, -14.174], [-12.312, 4.922, -14.24], [-13.975, 1.827, -14.03], [-5.842, 2.731, -11.945], [-3.839, 4.139, -11.866], [-7.886, 4.117, -11.991], [-1.883, 2.733, -11.652], [-9.916, 2.747, -11.831], [-15.686, 4.196, -11.593], [-11.852, 4.195, -11.707], [-13.765, 2.747, -11.521], [-5.894, 1.389, -9.949], [-1.975, 1.373, -9.753], [-3.933, 5.599, -9.893], [-9.806, 1.394, -9.874], [-7.854, 5.587, -9.981], [-13.742, 1.367, -9.662], [0.002, 5.657, -9.692], [-11.771, 5.639, -9.774], [-5.903, 2.704, -7.93], [-1.99, 2.742, -7.816], [-9.787, 2.724, -7.883], [-13.736, 2.763, -7.765], [-3.954, 4.168, -7.906], [-7.841, 4.181, -7.955], [-0.007, 4.152, -7.798], [-11.753, 4.162, -7.844], [-11.761, 0.05, -5.885], [-13.745, 1.371, -5.861], [-7.846, 0.024, -5.927], [-9.799, 1.39, -5.91], [-3.954, 0.034, -5.91], [-5.902, 1.397, -5.928], [-0.009, 0.059, -5.869], [-1.985, 1.378, -5.88], [-11.791, 4.171, -3.931], [-13.756, 2.732, -3.931], [-7.861, 4.171, -3.931], [-9.826, 2.732, -3.931], [-3.93, 4.171, -3.931], [-5.896, 2.732, -3.931], [0.0, 4.171, -3.931], [-1.965, 2.732, -3.931], [-11.791, 0.049, -1.965], [-13.756, 1.39, -1.965], [-7.861, 0.049, -1.965], [-9.826, 1.39, -1.965], [-3.93, 0.049, -1.965], [-5.896, 1.39, -1.965], [0.0, 0.049, -1.965], [-1.965, 1.39, -1.965], [-11.791, 4.171, 0.0], [-13.756, 2.732, 0.0], [-7.861, 4.171, 0.0], [-9.826, 2.732, 0.0], [-3.93, 4.171, 0.0], [-5.896, 2.732, 0.0], [0.0, 4.171, 0.0], [-1.965, 2.732, 0.0], [-11.791, 0.049, 1.965], [-13.756, 1.39, 1.965], [-7.861, 0.049, 1.965], [-9.826, 1.39, 1.965], [-3.93, 0.049, 1.965], [-5.896, 1.39, 1.965], [0.0, 0.049, 1.965], [-1.965, 1.39, 1.965], [-11.791, 4.171, 3.931], [-13.756, 2.732, 3.931], [-7.861, 4.171, 3.931], [-9.826, 2.732, 3.931], [-3.93, 4.171, 3.931], [-5.896, 2.732, 3.931], [0.0, 4.171, 3.931], [-1.965, 2.732, 3.931], [-11.822, 0.028, 5.917], [-13.768, 1.394, 5.928], [-7.883, 0.056, 5.872], [-9.857, 1.378, 5.885], [-3.911, 0.05, 5.881], [-5.896, 1.368, 5.854], [0.01, 0.022, 5.929], [-1.946, 1.385, 5.9], [-7.889, 4.149, 7.806], [-3.906, 4.156, 7.827], [-11.83, 4.167, 7.922], [-15.713, 4.175, 7.953], [-5.895, 2.763, 7.754], [-9.87, 2.734, 7.83], [-1.938, 2.723, 7.866], [-13.776, 2.698, 7.935], [-7.882, 5.649, 9.705], [-3.928, 5.642, 9.745], [-5.904, 1.359, 9.642], [-11.815, 5.589, 9.921], [-9.858, 1.369, 9.776], [-0.017, 5.578, 9.981], [-1.961, 1.387, 9.845], [-13.78, 1.383, 9.959], [-7.832, 4.176, 11.601], [-5.904, 2.74, 11.494], [-4.003, 4.198, 11.668], [-9.756, 2.723, 11.692], [-11.742, 4.105, 11.892], [-2.076, 2.748, 11.785], [-0.074, 4.142, 12.012], [-13.772, 2.726, 11.96], [-7.505, 4.81, 14.149], [-5.948, 1.835, 14.02], [-9.262, 1.593, 14.084], [-4.376, 4.816, 14.245], [-2.592, 1.591, 14.18], [-11.432, 5.259, 14.281], [-13.674, 1.433, 14.324], [-0.315, 5.385, 14.435], [-12.729, 1.975, 17.044], [-15.674, 1.846, 17.711], [-2.984, 1.884, 17.1], [-6.185, 1.874, 16.989], [-9.456, 1.878, 17.028], [-13.83, 4.722, 17.76], [-1.123, 4.583, 17.195], [-4.33, 4.638, 17.302], [-7.612, 4.61, 17.124], [-10.82, 4.604, 17.132], [-13.873, 4.65, 20.653], [-1.315, 4.665, 20.496], [-4.445, 4.655, 20.268], [-7.585, 4.642, 20.079], [-10.746, 4.636, 20.324], [-15.63, 1.887, 20.594], [-3.058, 1.88, 20.373], [-6.191, 1.858, 20.04], [-9.339, 1.854, 20.086], [-12.456, 1.869, 20.474], [-15.403, 1.887, 23.516], [-2.909, 1.881, 23.464], [-5.937, 1.94, 22.921], [-8.884, 1.74, 23.632], [-12.105, 1.856, 23.428], [-1.697, 4.69, 23.606], [-4.951, 4.759, 23.664], [-7.913, 4.559, 22.944], [-10.91, 4.665, 23.646], [-14.108, 4.7, 23.7]]}, "structure_relaxed_in_r2scan": {"lattice_angstrom": [[0.0, 5.561, 0.0], [-15.722, 0.0, 0.0], [-0.113, -2.786, 40.348]], "species": ["Sn", "Sn", "Sn", "Sn", "Sn", "Sn", "Sn", "Sn", "Ga", "As", "As", "Ga", "Ga", "As", "As", "Ga", "P", "P", "Ga", "P", "Ga", "P", "Ga", "Ga", "Ga", "Ga", "Ga", "Ga", "As", "As", "As", "As", "Ga", "P", "Ga", "P", "Ga", "P", "Ga", "P", "As", "Ga", "As", "Ga", "As", "Ga", "As", "Ga", "Ga", "P", "Ga", "P", "Ga", "P", "Ga", "P", "As", "Ga", "As", "Ga", "As", "Ga", "As", "Ga", "Ga", "P", "Ga", "P", "Ga", "P", "Ga", "P", "As", "Ga", "As", "Ga", "As", "Ga", "As", "Ga", "Ga", "P", "Ga", "P", "Ga", "P", "Ga", "P", "As", "As", "As", "As", "Ga", "Ga", "Ga", "Ga", "Ga", "Ga", "P", "Ga", "P", "Ga", "P", "P", "As", "Ga", "As", "Ga", "As", "Ga", "As", "Ga", "Sn", "Sn", "Sn", "Sn", "Sn", "Sn", "Sn", "Sn", "Sn", "Sn", "Sn", "Sn", "Sn", "Sn", "Sn", "Sn", "Sn", "Sn", "Sn", "Sn", "Sn", "Sn", "Sn", "Sn", "Sn", "Sn", "Sn", "Sn", "Sn", "Sn", "Sn", "Sn", "Sn", "Sn", "Sn", "Sn", "Sn", "Sn"], "cartesian_positions_angstrom": [[-5.904, 1.557, -14.501], [-3.617, 5.325, -14.37], [-8.158, 5.268, -14.433], [-1.344, 1.569, -14.096], [-10.375, 1.57, -14.121], [-15.318, 4.741, -14.226], [-12.193, 4.814, -14.212], [-13.802, 1.824, -13.997], [-5.899, 2.716, -12.0], [-3.87, 4.124, -11.953], [-7.914, 4.138, -11.96], [-1.861, 2.747, -11.735], [-9.914, 2.744, -11.748], [-15.66, 4.215, -11.637], [-11.852, 4.198, -11.643], [-13.761, 2.732, -11.481], [-5.897, 1.391, -9.972], [-1.981, 1.392, -9.808], [-3.936, 5.593, -9.957], [-9.814, 1.393, -9.812], [-7.858, 5.594, -9.955], [-13.752, 1.372, -9.622], [-0.008, 5.667, -9.717], [-11.781, 5.657, -9.726], [-5.897, 2.705, -7.948], [-2.005, 2.735, -7.848], [-9.789, 2.732, -7.848], [-13.756, 2.774, -7.744], [-3.954, 4.183, -7.936], [-7.84, 4.18, -7.936], [-0.028, 4.162, -7.815], [-11.764, 4.16, -7.815], [-11.768, 0.059, -5.877], [-13.757, 1.373, -5.849], [-7.839, 0.03, -5.926], [-9.8, 1.386, -5.89], [-3.954, 0.031, -5.925], [-5.896, 1.402, -5.93], [-0.024, 0.059, -5.877], [-1.993, 1.388, -5.89], [-11.791, 4.171, -3.931], [-13.756, 2.732, -3.931], [-7.861, 4.171, -3.931], [-9.826, 2.732, -3.931], [-3.93, 4.171, -3.931], [-5.896, 2.732, -3.931], [0.0, 4.171, -3.931], [-1.965, 2.732, -3.931], [-11.791, 0.049, -1.965], [-13.756, 1.39, -1.965], [-7.861, 0.049, -1.965], [-9.826, 1.39, -1.965], [-3.93, 0.049, -1.965], [-5.896, 1.39, -1.965], [0.0, 0.049, -1.965], [-1.965, 1.39, -1.965], [-11.791, 4.171, 0.0], [-13.756, 2.732, 0.0], [-7.861, 4.171, 0.0], [-9.826, 2.732, 0.0], [-3.93, 4.171, 0.0], [-5.896, 2.732, 0.0], [0.0, 4.171, 0.0], [-1.965, 2.732, 0.0], [-11.791, 0.049, 1.965], [-13.756, 1.39, 1.965], [-7.861, 0.049, 1.965], [-9.826, 1.39, 1.965], [-3.93, 0.049, 1.965], [-5.896, 1.39, 1.965], [0.0, 0.049, 1.965], [-1.965, 1.39, 1.965], [-11.791, 4.171, 3.931], [-13.756, 2.732, 3.931], [-7.861, 4.171, 3.931], [-9.826, 2.732, 3.931], [-3.93, 4.171, 3.931], [-5.896, 2.732, 3.931], [0.0, 4.171, 3.931], [-1.965, 2.732, 3.931], [-11.824, 0.033, 5.925], [-13.768, 1.402, 5.931], [-7.895, 0.06, 5.878], [-9.863, 1.389, 5.893], [-3.919, 0.06, 5.878], [-5.907, 1.374, 5.852], [0.01, 0.033, 5.926], [-1.951, 1.388, 5.892], [-7.908, 4.163, 7.817], [-3.925, 4.161, 7.817], [-11.833, 4.183, 7.935], [-15.72, 4.182, 7.936], [-5.917, 2.773, 7.747], [-9.882, 2.734, 7.853], [-1.948, 2.737, 7.848], [-13.777, 2.707, 7.946], [-7.896, 5.656, 9.73], [-3.949, 5.666, 9.721], [-5.924, 1.372, 9.627], [-11.827, 5.598, 9.952], [-9.865, 1.388, 9.813], [-0.029, 5.593, 9.958], [-1.979, 1.395, 9.809], [-13.791, 1.391, 9.969], [-7.832, 4.197, 11.651], [-5.921, 2.731, 11.49], [-4.026, 4.218, 11.645], [-9.763, 2.735, 11.75], [-11.773, 4.115, 11.936], [-2.096, 2.756, 11.738], [-0.096, 4.148, 11.973], [-13.803, 2.72, 11.993], [-7.482, 4.825, 14.214], [-5.864, 1.822, 14.007], [-9.348, 1.53, 14.106], [-4.343, 4.731, 14.247], [-2.636, 1.612, 14.13], [-11.575, 5.27, 14.37], [-13.816, 1.544, 14.483], [-0.39, 5.302, 14.443], [-12.33, 1.914, 17.169], [-15.475, 1.905, 17.191], [-2.821, 1.884, 17.045], [-6.041, 1.878, 16.967], [-9.243, 1.93, 16.988], [-13.902, 4.663, 17.532], [-1.278, 4.631, 17.26], [-4.406, 4.657, 17.245], [-7.648, 4.669, 17.218], [-10.763, 4.658, 17.201], [-13.895, 4.594, 20.433], [-1.308, 4.648, 20.302], [-4.494, 4.601, 20.161], [-7.587, 4.618, 20.144], [-10.79, 4.624, 20.262], [-15.441, 1.837, 20.206], [-2.924, 1.855, 20.101], [-6.025, 1.824, 19.937], [-9.149, 1.859, 20.068], [-12.348, 1.815, 20.198], [-15.544, 1.893, 23.122], [-2.936, 1.874, 23.163], [-6.067, 1.863, 22.846], [-9.193, 1.85, 23.098], [-12.308, 1.865, 23.133], [-1.384, 4.715, 23.354], [-4.446, 4.697, 23.176], [-7.607, 4.681, 23.173], [-10.697, 4.669, 23.333], [-13.905, 4.659, 23.393]]}}, {"contact_face": "(110)", "contact_strains_percent": [-0.2, -5.5], "area_angstrom2": 87.4, "formula": "As28Ga50P24Sn56", "electron_barrier_eV": 1.06, "hole_barrier_eV": 0.75, "interface_energy_J_per_m2": 0.66, "k_mesh": [4, 2, 1], "largest_force_eV_per_angstrom": 0.085, "relaxation_settled": true, "thickest_mixed_layer_angstrom": 0.0, "contact_atoms": 56, "contact_atoms_over_3.6_angstrom_from_the_semiconductors": 42, "structure_from_the_learned_potential": {"lattice_angstrom": [[-7.861, 0.0, 0.0], [-3.93, -11.122, 0.0], [-1.559, 4.016, 43.665]], "species": ["Sn", "Sn", "Sn", "Sn", "Sn", "Sn", "Sn", "Sn", "Sn", "Sn", "Sn", "Sn", "Sn", "Sn", "As", "As", "Ga", "Ga", "As", "Ga", "As", "P", "P", "P", "Ga", "P", "Ga", "Ga", "Ga", "Ga", "Ga", "Ga", "Ga", "As", "As", "As", "As", "Ga", "P", "Ga", "P", "Ga", "P", "Ga", "P", "As", "Ga", "As", "Ga", "As", "Ga", "As", "Ga", "Ga", "P", "Ga", "P", "Ga", "P", "Ga", "P", "As", "Ga", "As", "Ga", "As", "Ga", "As", "Ga", "Ga", "P", "Ga", "P", "Ga", "P", "Ga", "P", "As", "Ga", "As", "Ga", "As", "Ga", "As", "Ga", "Ga", "P", "Ga", "P", "Ga", "P", "Ga", "P", "As", "As", "As", "As", "Ga", "Ga", "Ga", "Ga", "Ga", "Ga", "Ga", "P", "Ga", "P", "P", "P", "Ga", "As", "Ga", "Ga", "As", "As", "As", "Sn", "Sn", "Sn", "Sn", "Sn", "Sn", "Sn", "Sn", "Sn", "Sn", "Sn", "Sn", "Sn", "Sn", "Sn", "Sn", "Sn", "Sn", "Sn", "Sn", "Sn", "Sn", "Sn", "Sn", "Sn", "Sn", "Sn", "Sn", "Sn", "Sn", "Sn", "Sn", "Sn", "Sn", "Sn", "Sn", "Sn", "Sn", "Sn", "Sn", "Sn", "Sn"], "cartesian_positions_angstrom": [[-5.616, -10.058, -16.75], [-1.562, -2.251, -16.451], [-5.576, -7.137, -16.428], [-5.337, -0.59, -16.498], [-9.33, -5.339, -16.598], [-5.519, -3.513, -16.743], [-9.318, -8.322, -16.688], [-0.11, -0.435, -14.418], [-9.748, -9.559, -14.111], [-3.829, -5.971, -14.318], [-6.035, -4.156, -14.018], [-7.033, -10.73, -13.933], [-8.878, -4.775, -13.656], [-6.113, -8.574, -12.073], [-8.06, -6.762, -11.89], [-4.009, -7.005, -11.844], [-5.778, -2.697, -11.814], [-9.875, -8.366, -11.674], [-3.712, -1.391, -11.909], [-1.786, -2.905, -11.753], [-7.784, -1.33, -11.84], [-5.888, -4.116, -9.868], [-9.775, -9.781, -9.808], [-1.972, -4.191, -9.78], [-3.97, -5.502, -9.853], [-5.914, -9.727, -9.77], [-7.85, -5.487, -9.819], [-7.858, 0.079, -9.846], [-3.871, -0.035, -9.85], [-9.796, -8.394, -7.862], [-5.901, -2.831, -7.859], [-1.973, -2.834, -7.83], [-5.883, -8.374, -7.818], [-3.912, -6.957, -7.891], [-7.838, -6.942, -7.869], [-7.869, -1.392, -7.891], [-3.935, -1.408, -7.853], [-7.856, -5.515, -5.89], [-9.825, -9.731, -5.9], [-3.925, -5.521, -5.903], [-5.891, -9.743, -5.887], [-7.864, -11.075, -5.894], [-5.893, -4.176, -5.902], [-3.924, -11.086, -5.906], [-1.961, -4.18, -5.884], [-7.861, -6.951, -3.931], [-9.826, -8.391, -3.931], [-3.93, -6.951, -3.931], [-5.896, -8.391, -3.931], [-3.93, -1.39, -3.931], [-5.896, -2.83, -3.931], [-7.861, -1.39, -3.931], [-1.965, -2.83, -3.931], [-7.861, -5.512, -1.965], [-9.826, -9.732, -1.965], [-3.93, -5.512, -1.965], [-5.896, -9.732, -1.965], [-7.861, -11.073, -1.965], [-5.896, -4.171, -1.965], [-3.93, -11.073, -1.965], [-1.965, -4.171, -1.965], [-7.861, -6.951, 0.0], [-9.826, -8.391, 0.0], [-3.93, -6.951, 0.0], [-5.896, -8.391, 0.0], [-3.93, -1.39, 0.0], [-5.896, -2.83, 0.0], [-7.861, -1.39, 0.0], [-1.965, -2.83, 0.0], [-7.861, -5.512, 1.965], [-9.826, -9.732, 1.965], [-3.93, -5.512, 1.965], [-5.896, -9.732, 1.965], [-7.861, -11.073, 1.965], [-5.896, -4.171, 1.965], [-3.93, -11.073, 1.965], [-1.965, -4.171, 1.965], [-7.861, -6.951, 3.931], [-9.826, -8.391, 3.931], [-3.93, -6.951, 3.931], [-5.896, -8.391, 3.931], [-3.93, -1.39, 3.931], [-5.896, -2.83, 3.931], [-7.861, -1.39, 3.931], [-1.965, -2.83, 3.931], [-7.871, -5.53, 5.907], [-9.83, -9.737, 5.902], [-3.929, -5.517, 5.893], [-5.902, -9.74, 5.883], [-7.866, -11.077, 5.889], [-5.906, -4.189, 5.884], [-3.936, -11.083, 5.904], [-1.964, -4.176, 5.904], [-3.94, -1.427, 7.836], [-7.872, -1.39, 7.897], [-3.932, -6.965, 7.856], [-7.864, -6.938, 7.905], [-9.818, -8.389, 7.861], [-5.908, -8.389, 7.828], [-5.912, -2.825, 7.816], [-1.972, -2.851, 7.88], [-3.952, -0.01, 9.784], [-7.845, 0.071, 9.858], [-3.967, -5.532, 9.819], [-9.785, -9.735, 9.836], [-7.867, -5.505, 9.894], [-5.939, -9.785, 9.752], [-5.895, -4.156, 9.787], [-1.999, -4.183, 9.871], [-9.779, -8.344, 11.774], [-7.872, -1.38, 11.856], [-1.994, -2.801, 11.808], [-6.134, -8.484, 11.709], [-4.046, -7.159, 11.658], [-3.836, -1.195, 11.918], [-7.848, -6.766, 11.972], [-5.83, -2.991, 12.098], [-6.908, -10.322, 13.655], [-0.308, -0.08, 14.194], [-3.73, -6.337, 14.136], [-10.098, -9.093, 14.391], [-2.412, -3.83, 14.268], [-6.494, -5.203, 14.003], [-8.402, -10.922, 16.183], [-4.448, -2.846, 16.259], [-8.305, -4.544, 16.244], [-8.217, -7.635, 16.521], [-4.403, -9.107, 16.724], [-8.075, -1.575, 16.654], [-4.436, -6.102, 16.958], [-2.492, -4.52, 18.603], [-6.371, -3.104, 18.698], [-2.616, -1.462, 18.337], [-10.267, -7.766, 18.651], [-6.577, -6.174, 18.83], [-10.438, -10.882, 18.521], [-6.706, -9.497, 18.488], [-4.498, -4.576, 20.847], [-8.593, -2.915, 20.763], [-4.646, -1.354, 20.628], [-4.681, -7.78, 20.679], [-8.674, -6.088, 20.848], [-0.716, 0.209, 20.701], [-8.52, -9.347, 20.875], [-2.929, -6.23, 22.932], [-6.697, -4.501, 22.812], [-2.876, -2.87, 22.894], [-10.754, -9.338, 22.873], [-6.756, -7.643, 22.864], [-6.758, -1.328, 22.824], [-6.673, -10.924, 22.894], [-4.803, -6.236, 25.215], [-8.911, -4.613, 24.807], [-5.076, -3.052, 25.091], [-5.056, -9.313, 25.028], [-8.778, -7.838, 25.035], [-8.667, -1.458, 25.143], [-4.903, 0.074, 25.022]]}, "structure_relaxed_in_r2scan": {"lattice_angstrom": [[-7.861, 0.0, 0.0], [-3.93, -11.122, 0.0], [-1.532, 3.975, 43.728]], "species": ["Sn", "Sn", "Sn", "Sn", "Sn", "Sn", "Sn", "Sn", "Sn", "Sn", "Sn", "Sn", "Sn", "Sn", "As", "As", "Ga", "Ga", "As", "Ga", "As", "P", "P", "P", "Ga", "P", "Ga", "Ga", "Ga", "Ga", "Ga", "Ga", "Ga", "As", "As", "As", "As", "Ga", "P", "Ga", "P", "Ga", "P", "Ga", "P", "As", "Ga", "As", "Ga", "As", "Ga", "As", "Ga", "Ga", "P", "Ga", "P", "Ga", "P", "Ga", "P", "As", "Ga", "As", "Ga", "As", "Ga", "As", "Ga", "Ga", "P", "Ga", "P", "Ga", "P", "Ga", "P", "As", "Ga", "As", "Ga", "As", "Ga", "As", "Ga", "Ga", "P", "Ga", "P", "Ga", "P", "Ga", "P", "As", "As", "As", "As", "Ga", "Ga", "Ga", "Ga", "Ga", "Ga", "Ga", "P", "Ga", "P", "P", "P", "Ga", "As", "Ga", "Ga", "As", "As", "As", "Sn", "Sn", "Sn", "Sn", "Sn", "Sn", "Sn", "Sn", "Sn", "Sn", "Sn", "Sn", "Sn", "Sn", "Sn", "Sn", "Sn", "Sn", "Sn", "Sn", "Sn", "Sn", "Sn", "Sn", "Sn", "Sn", "Sn", "Sn", "Sn", "Sn", "Sn", "Sn", "Sn", "Sn", "Sn", "Sn", "Sn", "Sn", "Sn", "Sn", "Sn", "Sn"], "cartesian_positions_angstrom": [[-5.653, -10.014, -16.82], [-1.636, -2.194, -16.413], [-5.862, -7.078, -16.349], [-5.451, -0.601, -16.618], [-9.313, -5.258, -16.625], [-5.574, -3.542, -16.776], [-9.351, -8.258, -16.724], [-0.174, -0.394, -14.406], [-9.706, -9.588, -14.158], [-3.8, -6.087, -14.364], [-5.999, -4.227, -14.03], [-6.971, -10.706, -13.843], [-8.867, -4.791, -13.655], [-6.078, -8.543, -12.023], [-8.041, -6.759, -11.884], [-3.951, -7.002, -11.84], [-5.772, -2.731, -11.846], [-9.832, -8.4, -11.709], [-3.709, -1.394, -11.888], [-1.778, -2.923, -11.77], [-7.769, -1.342, -11.844], [-5.871, -4.12, -9.867], [-9.759, -9.784, -9.807], [-1.957, -4.183, -9.773], [-3.946, -5.497, -9.851], [-5.903, -9.736, -9.741], [-7.839, -5.481, -9.819], [-7.843, 0.077, -9.86], [-3.862, -0.04, -9.842], [-9.79, -8.398, -7.869], [-5.891, -2.838, -7.866], [-1.962, -2.834, -7.832], [-5.879, -8.373, -7.813], [-3.905, -6.959, -7.888], [-7.835, -6.941, -7.866], [-7.857, -1.392, -7.893], [-3.926, -1.411, -7.842], [-7.853, -5.514, -5.894], [-9.821, -9.73, -5.895], [-3.92, -5.52, -5.908], [-5.887, -9.741, -5.878], [-7.859, -11.072, -5.896], [-5.889, -4.176, -5.896], [-3.921, -11.085, -5.911], [-1.956, -4.178, -5.879], [-7.861, -6.951, -3.931], [-9.826, -8.391, -3.931], [-3.93, -6.951, -3.931], [-5.896, -8.391, -3.931], [-3.93, -1.39, -3.931], [-5.896, -2.83, -3.931], [-7.861, -1.39, -3.931], [-1.965, -2.83, -3.931], [-7.861, -5.512, -1.965], [-9.826, -9.732, -1.965], [-3.93, -5.512, -1.965], [-5.896, -9.732, -1.965], [-7.861, -11.073, -1.965], [-5.896, -4.171, -1.965], [-3.93, -11.073, -1.965], [-1.965, -4.171, -1.965], [-7.861, -6.951, 0.0], [-9.826, -8.391, 0.0], [-3.93, -6.951, 0.0], [-5.896, -8.391, 0.0], [-3.93, -1.39, 0.0], [-5.896, -2.83, 0.0], [-7.861, -1.39, 0.0], [-1.965, -2.83, 0.0], [-7.861, -5.512, 1.965], [-9.826, -9.732, 1.965], [-3.93, -5.512, 1.965], [-5.896, -9.732, 1.965], [-7.861, -11.073, 1.965], [-5.896, -4.171, 1.965], [-3.93, -11.073, 1.965], [-1.965, -4.171, 1.965], [-7.861, -6.951, 3.931], [-9.826, -8.391, 3.931], [-3.93, -6.951, 3.931], [-5.896, -8.391, 3.931], [-3.93, -1.39, 3.931], [-5.896, -2.83, 3.931], [-7.861, -1.39, 3.931], [-1.965, -2.83, 3.931], [-7.868, -5.522, 5.906], [-9.827, -9.735, 5.899], [-3.927, -5.511, 5.894], [-5.899, -9.735, 5.881], [-7.862, -11.074, 5.893], [-5.904, -4.183, 5.882], [-3.935, -11.081, 5.909], [-1.962, -4.17, 5.9], [-3.937, -1.419, 7.835], [-7.871, -1.385, 7.897], [-3.931, -6.962, 7.848], [-7.861, -6.935, 7.895], [-9.818, -8.387, 7.864], [-5.905, -8.387, 7.834], [-5.908, -2.818, 7.823], [-1.971, -2.848, 7.884], [-3.949, -0.007, 9.792], [-7.846, 0.092, 9.857], [-3.954, -5.537, 9.821], [-9.78, -9.725, 9.83], [-7.851, -5.49, 9.877], [-5.937, -9.774, 9.751], [-5.879, -4.154, 9.776], [-1.99, -4.184, 9.859], [-9.76, -8.373, 11.808], [-7.894, -1.382, 11.832], [-1.995, -2.839, 11.83], [-6.121, -8.491, 11.724], [-4.024, -7.175, 11.644], [-3.829, -1.214, 11.908], [-7.847, -6.766, 11.949], [-5.844, -2.982, 12.09], [-6.899, -10.366, 13.651], [-0.277, -0.102, 14.17], [-3.824, -6.338, 14.135], [-10.152, -9.047, 14.413], [-2.478, -3.845, 14.274], [-6.547, -5.254, 13.933], [-8.416, -10.936, 16.143], [-4.477, -2.832, 16.24], [-8.316, -4.564, 16.212], [-8.179, -7.664, 16.458], [-4.417, -9.089, 16.737], [-8.001, -1.607, 16.658], [-4.381, -6.068, 17.016], [-2.397, -4.524, 18.656], [-6.327, -3.066, 18.733], [-2.622, -1.456, 18.234], [-10.245, -7.759, 18.62], [-6.58, -6.175, 18.826], [-10.445, -10.875, 18.522], [-6.732, -9.484, 18.49], [-4.476, -4.6, 20.828], [-8.598, -2.911, 20.817], [-4.601, -1.315, 20.628], [-4.655, -7.755, 20.697], [-8.692, -6.092, 20.848], [-0.69, 0.243, 20.739], [-8.542, -9.344, 20.896], [-2.9, -6.234, 22.984], [-6.724, -4.482, 22.756], [-2.968, -2.868, 22.886], [-10.76, -9.309, 22.912], [-6.724, -7.633, 22.863], [-6.701, -1.316, 22.8], [-6.671, -10.942, 22.926], [-4.829, -6.183, 25.216], [-8.888, -4.57, 24.846], [-5.19, -3.056, 25.196], [-5.084, -9.316, 25.11], [-8.793, -7.864, 25.057], [-8.722, -1.425, 25.04], [-4.896, 0.085, 25.037]]}}], "notes_on_the_results": {"notes": ["the search could add or remove atoms at the chemical potentials given, as if from a reservoir, and the interface energy includes what that gained; had the two crystals been their only source, with pure elements left over or the alloy's proportions shifted, the same cells would give 0.65 J/m², or less if those elements reacted in turn"]}, "run_times": ["structure search with the learned potential PET-MAD, 4 runs (150 to 190 atoms): 578 to 817 s each on 16 vCPUs (AMD EPYC).", "r²SCAN relaxation in our DFT code, 2 runs (184 to 190 atoms): 540 to 722 s each on 60 vCPUs (Intel Xeon).", "r²SCAN single point in our DFT code (184 atoms): 256 s on 60 vCPUs (AMD EPYC).", "r²SCAN single point in our DFT code, 3 runs (150 to 190 atoms): 80 to 160 s each on 60 vCPUs (AMD EPYC, Intel Xeon).", "r²SCAN relaxation in our DFT code, 2 runs (150 to 158 atoms): 241 to 550 s each on 16 vCPUs (AMD EPYC)."]}